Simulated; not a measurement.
{"series": "The ions of Mo(PhEt)₂₋ₙ(CO)ₙ, in the gas", "what_changes": "the number of PhEt ligands that CO replaces, n", "about": "These values are gathered from the members' own records, and the series may have further members that aren't given here. A pair of members is compared in the methods that have both. The methods disagree on it if two put it in opposite orders, each by more than any stated margin, and it's otherwise too close to tell if one is within that margin. Signs are counted likewise. A percentage is null where the mean size is within the margin. Agreement between methods doesn't show that they're right.", "quantities": [{"quantity": "the vertical ionisation energy, in eV", "methods_and_checks": ["Single points in PySCF, in a triple-zeta basis with diffuse functions (quadruple zeta for CCSD(T)), on ωB97X-D3(BJ) structures, with a shared spin–orbit shift and, unless the value is vertical, zero-point energy. A member may never have been made. The check that follows covers only the members that are marked as within it. On 24 measured vertical ionisation energies of transition metals' compounds (d⁰ and d¹⁰ halides and oxides, metallocenes and two carbonyls), ωB97M-V is off by a mean of 0.22 eV (2.3%), which passes the limit of 5% that was set beforehand, as do its trends."], "members": [{"member": "Mo(PhEt)2", "ωB97M-V": 5.09, "PBE0-D3(BJ)": 5.09, "r²SCAN-D4": 5.12, "B2GP-PLYP-D3(BJ)": 5.31}, {"member": "Mo(PhEt)(CO)", "ωB97M-V": 6.34, "PBE0-D3(BJ)": 6.37, "r²SCAN-D4": 6.42, "B2GP-PLYP-D3(BJ)": 6.58}, {"member": "Mo(CO)2", "note": "It's within the check. The singlet of Mo(CO)2 lies too close to its triplet to be sure of its spin.", "ωB97M-V": 7.27, "PBE0-D3(BJ)": 7.47, "r²SCAN-D4": 7.58, "B2GP-PLYP-D3(BJ)": 7.62, "CCSD(T)": 7.46}], "agreement": {"margin": 0.05, "all methods": {"on_each_member's_sign": {"agree": 3, "disagree": 0}, "on_each_pair's_order": {"agree": 3, "disagree": 0}}, "PBE0-D3(BJ) against ωB97M-V": {"on_each_member's_sign": {"agree": 3, "disagree": 0}, "on_each_pair's_order": {"agree": 3, "disagree": 0}, "mean_difference": 0.0767, "mean_absolute_difference_as_percent_of_the_mean_size": 1.2, "mean_absolute_difference_in_changes_between_members_as_percent_of_their_mean_size": 9.2}, "r²SCAN-D4 against ωB97M-V": {"on_each_member's_sign": {"agree": 3, "disagree": 0}, "on_each_pair's_order": {"agree": 3, "disagree": 0}, "mean_difference": 0.14, "mean_absolute_difference_as_percent_of_the_mean_size": 2.2, "mean_absolute_difference_in_changes_between_members_as_percent_of_their_mean_size": 12.8}, "B2GP-PLYP-D3(BJ) against ωB97M-V": {"on_each_member's_sign": {"agree": 3, "disagree": 0}, "on_each_pair's_order": {"agree": 3, "disagree": 0}, "mean_difference": 0.27, "mean_absolute_difference_as_percent_of_the_mean_size": 4.3, "mean_absolute_difference_in_changes_between_members_as_percent_of_their_mean_size": 6.0}}}, {"quantity": "the adiabatic ionisation energy, in eV", "methods_and_checks": ["Single points in PySCF, in a triple-zeta basis with diffuse functions (quadruple zeta for CCSD(T)), on ωB97X-D3(BJ) structures, with a shared spin–orbit shift and, unless the value is vertical, zero-point energy. A member may never have been made. Each ion has the lowest form that any start reached. Other isomers weren't searched for, and may lie lower. The check that follows covers only the members that are marked as within it. On 23 measured adiabatic ionisation energies of transition metals' compounds (small oxides, carbonyls, Cp compounds and three monofluorides), ωB97M-V is off by a mean of 0.22 eV (2.9%), which passes the limit of 5% that was set beforehand, as do its trends."], "members": [{"member": "Mo(PhEt)2", "ωB97M-V": 5.11, "PBE0-D3(BJ)": 5.13, "r²SCAN-D4": 5.15, "B2GP-PLYP-D3(BJ)": 5.34}, {"member": "Mo(PhEt)(CO)", "ωB97M-V": 6.13, "PBE0-D3(BJ)": 6.21, "r²SCAN-D4": 6.26, "B2GP-PLYP-D3(BJ)": 6.42}, {"member": "Mo(CO)2", "note": "It's within the check. CCSD(T) is unsure, since its triples move it by 0.76 eV for this value. The singlet of Mo(CO)2 lies too close to its triplet to be sure of its spin.", "ωB97M-V": 6.62, "PBE0-D3(BJ)": 7.08, "r²SCAN-D4": 7.32, "B2GP-PLYP-D3(BJ)": 7.12, "CCSD(T)": 6.81}], "agreement": {"margin": 0.05, "all methods": {"on_each_member's_sign": {"agree": 3, "disagree": 0}, "on_each_pair's_order": {"agree": 3, "disagree": 0}}, "PBE0-D3(BJ) against ωB97M-V": {"on_each_member's_sign": {"agree": 3, "disagree": 0}, "on_each_pair's_order": {"agree": 3, "disagree": 0}, "mean_difference": 0.187, "mean_absolute_difference_as_percent_of_the_mean_size": 3.1, "mean_absolute_difference_in_changes_between_members_as_percent_of_their_mean_size": 29.1}, "r²SCAN-D4 against ωB97M-V": {"on_each_member's_sign": {"agree": 3, "disagree": 0}, "on_each_pair's_order": {"agree": 3, "disagree": 0}, "mean_difference": 0.29, "mean_absolute_difference_as_percent_of_the_mean_size": 4.9, "mean_absolute_difference_in_changes_between_members_as_percent_of_their_mean_size": 43.7}, "B2GP-PLYP-D3(BJ) against ωB97M-V": {"on_each_member's_sign": {"agree": 3, "disagree": 0}, "on_each_pair's_order": {"agree": 3, "disagree": 0}, "mean_difference": 0.34, "mean_absolute_difference_as_percent_of_the_mean_size": 5.7, "mean_absolute_difference_in_changes_between_members_as_percent_of_their_mean_size": 17.9}}}, {"quantity": "the adiabatic electron affinity, in eV", "methods_and_checks": ["Single points in PySCF, in a triple-zeta basis with diffuse functions (quadruple zeta for CCSD(T)), on ωB97X-D3(BJ) structures, with a shared spin–orbit shift and, unless the value is vertical, zero-point energy. A member may never have been made. Each ion has the lowest form that any start reached. Other isomers weren't searched for, and may lie lower. The check that follows covers only the members that are marked as within it. On 36 measured adiabatic electron affinities of transition metals' compounds (mostly oxides and carbonyls, with only two halides), ωB97M-V is off by a mean of 0.20 eV (9.8%), which passes the limit of 12% that was set beforehand, as do its trends."], "members": [{"member": "Mo(PhEt)2", "note": "No form of Mo(PhEt)2⁻ was found that holds its electron and lies less than 1 eV above Mo(PhEt)2, in ωB97X-D3(BJ) and without zero-point energy."}, {"member": "Mo(PhEt)(CO)", "ωB97M-V": 0.61, "PBE0-D3(BJ)": 0.77, "r²SCAN-D4": 0.87, "B2GP-PLYP-D3(BJ)": 0.84}, {"member": "Mo(CO)2", "note": "It's within the check. ωB97M-V is 0.37 eV from CCSD(T) for this value, so the main value is unsure. The singlet of Mo(CO)2 lies too close to its triplet to be sure of its spin.", "ωB97M-V": 1.09, "PBE0-D3(BJ)": 1.27, "r²SCAN-D4": 1.39, "B2GP-PLYP-D3(BJ)": 1.35, "CCSD(T)": 1.46}], "agreement": {"margin": 0.05, "all methods": {"on_each_member's_sign": {"agree": 2, "disagree": 0}, "on_each_pair's_order": {"agree": 1, "disagree": 0}}, "PBE0-D3(BJ) against ωB97M-V": {"on_each_member's_sign": {"agree": 2, "disagree": 0}, "on_each_pair's_order": {"agree": 1, "disagree": 0}, "mean_difference": 0.17, "mean_absolute_difference_as_percent_of_the_mean_size": 20.0, "mean_absolute_difference_in_changes_between_members_as_percent_of_their_mean_size": 4.2}, "r²SCAN-D4 against ωB97M-V": {"on_each_member's_sign": {"agree": 2, "disagree": 0}, "on_each_pair's_order": {"agree": 1, "disagree": 0}, "mean_difference": 0.28, "mean_absolute_difference_as_percent_of_the_mean_size": 32.9, "mean_absolute_difference_in_changes_between_members_as_percent_of_their_mean_size": 8.3}, "B2GP-PLYP-D3(BJ) against ωB97M-V": {"on_each_member's_sign": {"agree": 2, "disagree": 0}, "on_each_pair's_order": {"agree": 1, "disagree": 0}, "mean_difference": 0.245, "mean_absolute_difference_as_percent_of_the_mean_size": 28.8, "mean_absolute_difference_in_changes_between_members_as_percent_of_their_mean_size": 6.3}}}, {"quantity": "the peak of the total cross section for ionisation by electrons, in Å²", "methods_and_checks": ["The binary-encounter-Bethe (BEB) model, on PySCF's Hartree–Fock orbitals with its threshold moved to DFT's ionisation energy, or on G₀W₀'s levels from ωB97X-D3(BJ). Both have core potentials beyond Ne. On 1 measured peak cross section of a transition metal's compound, BEB on Hartree–Fock's levels is off by 0.30 Å² (2.0%), but that is too few to judge."], "members": [{"member": "Mo(PhEt)2", "BEB on Hartree–Fock's levels": 45.1, "BEB on G₀W₀'s levels": 51.7}, {"member": "Mo(PhEt)(CO)", "BEB on Hartree–Fock's levels": 28.1, "BEB on G₀W₀'s levels": 31.9}, {"member": "Mo(CO)2", "note": "The singlet of Mo(CO)2 lies too close to its triplet to be sure of its spin.", "BEB on Hartree–Fock's levels": 11.6, "BEB on G₀W₀'s levels": 13.7}], "agreement": {"BEB on G₀W₀'s levels against BEB on Hartree–Fock's levels": {"on_each_member's_sign": {"agree": 3, "disagree": 0}, "on_each_pair's_order": {"agree": 3, "disagree": 0}, "mean_difference": 4.17, "mean_absolute_difference_as_percent_of_the_mean_size": 14.7, "mean_absolute_difference_in_changes_between_members_as_percent_of_their_mean_size": 13.4}}}, {"quantity": "the mean static electronic polarisability, in Å³", "methods_and_checks": ["ωB97M-V without its VV10 term, in PySCF, with all electrons in x2c-TZVPPall and diffuse functions. The polarisability is the electronic part alone, from the dipole in small static fields. The check that follows covers only the members that are marked as within it. On 16 measured polarisabilities (of hydrides, halides, three metallocenes and OsO4), ωB97M-V is off by a mean of 0.31 Å³ (3.6%), which passes the limit of 6% that was set beforehand, as do its trends."], "members": [{"member": "Mo(PhEt)2", "ωB97M-V": 32.6}, {"member": "Mo(PhEt)(CO)", "ωB97M-V": 21.6}, {"member": "Mo(CO)2", "note": "The singlet of Mo(CO)2 lies too close to its triplet to be sure of its spin.", "ωB97M-V": 12.5}]}]}